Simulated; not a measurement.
{"formula": "Zr3FeRu2", "space_group": "P4/mmm", "property": "altermagnetism and spin splitting", "method": {"name": "r²SCAN", "program": "dft", "known_error": "Its classing of a given order agreed with a second analysis for all 137 antiferromagnets in our tests, so it is as sure as the calculated order and structure."}, "notes": ["The remaining notes are on the crystal's structure and ground state.", "r²SCAN puts the magnetic metals Cr, Fe and Co too low in energy beside many of their compounds, so one that has been made can seem unstable, most of all where that element is among its competing phases.", "r²SCAN can give a metal moments that are too large, or that the real one lacks, and can choose the wrong order."], "values": {"is_altermagnet": false, "largest_spin_moment_within_a_sphere_μB": 1.49}, "structure": {"cell": {"a": 3.243, "c": 9.682}, "sites": [["Zr", "1a", 0, 0, 0], ["Zr", "2g", 0, 0, 0.3385], ["Fe", "1d", 0.5, 0.5, 0.5], ["Ru", "2h", 0.5, 0.5, 0.1675]], "relaxed_in": "r²SCAN", "starting_structure": "a calculated one from the Alexandria database"}, "ground_state": {"method": "r²SCAN", "program": "dft", "energy_above_hull_meV_per_atom": 37, "magnetic_order": "antiferromagnetic"}, "notes_on_the_results": {"notes": ["In the calculated order, spins are parallel out to 9.17 Å, and opposed in all of the Fe–Fe pairs at 9.68 Å and in none at 9.73 Å. The real crystal's pattern can be another.", "It isn't an altermagnet, since a translation takes one spin's atoms to the other's, which makes the two spins' bands the same at every k-point. None of the orders that were searched is one."]}}